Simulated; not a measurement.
{"formula": "Lu5Ge3", "space_group": "P6_3/mcm", "property": "relaxed structure and ground state", "method": {"name": "r²SCAN", "program": "VASP 6.6.1", "in_general": "The crystal is relaxed with density functional theory in VASP, a plane-wave PAW code, using r²SCAN, a meta-GGA functional, with spin. DFT starts from a learned potential's guess (PET-MAD or PET-OMat) where that lies near the starting structure, and from the starting structure too where the guess goes far. A few collinear magnetic orders are tried wherever a moment survives, and the relaxation keeps the starting symmetry unless such an order lowers it. All this is at 0 K, for perfectly ordered crystals, without zero-point energy, spin–orbit coupling, a Hubbard U or long-range dispersion forces. VASP gives the energies, forces and stresses, and our own optimiser moves the atoms and the cell, with the stress corrected for the finite cutoff."}, "structure": {"cell": {"a": 8.279, "c": 6.233}, "sites": [["Lu", "4d", "1/3", "2/3", 0], ["Lu", "6g", 0.2415, 0, 0.25], ["Ge", "6g", 0.6066, 0, 0.25]], "relaxed_in": "r²SCAN", "starting_structure": "a calculated one from the Materials Project", "before_relaxation": {"space_group": "P6_3/mcm", "cell": {"a": 8.233, "c": 6.204}, "sites": [["Lu", "4d", "1/3", "2/3", 0], ["Lu", "6g", 0.2412, 0, 0.25], ["Ge", "6g", 0.6064, 0, 0.25]]}}, "values": {"volume_Å3_per_atom": 23.12, "density_g_per_cm3": 9.81, "formation_energy_eV_per_atom": -0.869, "cohesive_energy_eV_per_atom": 5.01, "band_gap_eV": 0.0, "magnetic_order": "none"}, "notes_on_the_results": {"notes": ["Relaxed Lu₅Ge₃: space group P6_3/mcm, 16 atoms in the primitive cell, 23.12 Å³ per atom, 9.81 g/cm³", "Neighbours: Lu1 has 6 Ge at 2.99 Å and 8 Lu (2 at 3.12 and 6 at 3.57 Å). Lu2 has 5 Ge (2 at 2.85, 1 at 3.02 and 2 at 3.36 Å) and 6 Lu (2 at 3.46 and 4 at 3.57 Å). Ge has 9 Lu at 2.85 to 3.36 Å. The shortest Ge–Ge distance is 3.58 Å.", "Formation energy: −0.869 eV per atom, from hcp Lu (space group P6_3/mmc, ferromagnetic in r²SCAN, unlike the real metal; the moments lower it by about 25 meV per atom) and Ge (space group Fd-3m).", "Cohesive energy: 5.01 eV per atom, from free atoms. The elements' own are Lu 4.31, Ge 3.87. These all leave out spin–orbit coupling, which usually lowers a free atom's energy more than a bound one's, and so would probably lower the crystal's cohesive energy.", "Magnetism: no moments. No lower state came from starting with parallel spins. The first, coarse run had moments, which died in the relaxation.", "Band gap (r²SCAN): none, so it is a metal. The density of states at the Fermi level, averaged over about 0.1 eV, is 0.45 per eV per atom."]}, "run_times": {"this_calculation": ["VASP, r²SCAN single point, 2 runs (16 atoms, light settings): 11 min (80 k-points) and 13 min (3×3×3 k-mesh, spin-polarised) on 4 vCPUs (AMD EPYC).", "VASP, r²SCAN single point, 2 runs (16 atoms): 6.5 min (80 k-points, spin-polarised, light settings) and 11 min (175 k-points) on 16 vCPUs (AMD EPYC).", "The learned potential PET-OMat, finite-difference Hessian to precondition DFT's relaxation, 4 runs (16 atoms): 9 to 16 s each on 4 vCPUs (AMD EPYC), summing to 44 s.", "VASP, r²SCAN relaxation, 3 runs (16 atoms): from 80 min (80 k-points, spin-polarised, 5 steps) to 4.0 h (80 k-points, spin-polarised, 21 steps) on 16 vCPUs, summing to 8.4 h.", "VASP, r²SCAN relaxation, unconverged (16 atoms, 175 k-points, 26 steps): 4.0 h on 16 vCPUs (AMD EPYC).", "VASP, r²SCAN single point with band energies (16 atoms, 175 k-points, bands at 64 k-points): 29 min on 16 vCPUs (AMD EPYC).", "Together these used 212 vCPU-hours."]}}